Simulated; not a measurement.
{"formula": "La2Pd4As3P", "space_group": "P-4m2", "property": "plasma frequency and Fermi velocity", "method": {"name": "r²SCAN", "program": "The DFT code and BoltzTraP2 26.3.1", "known_error": "In our tests on 28 metals, its plasma frequencies missed the measured ones by 13% in the median and were mostly too high, most of all in the magnets Fe and FeSn, at 1.7 and 2.6 times the measured."}, "notes": ["BoltzTraP2 interpolated the bands from 660 irreducible k-points. The sums over the Fermi surface are at 300 K, without spin–orbit coupling. The plasma frequency is Drude's, unscreened. All electrons are taken to have one mean free path λ, which isn't calculated. Correlations that make electrons heavier are left out."], "values": {"plasma_frequency_eV": 3.78, "rms_fermi_velocity_1e5_m_per_s": 5.99, "resistivity_times_mean_free_path_1e-16_ohm_m2": 21.3, "lowest_plasma_frequency_eV": 2.55, "highest_plasma_frequency_eV": 4.27, "resistivity_times_mean_free_path_along_best_axis_1e-16_ohm_m2": 16.5, "resistivity_times_mean_free_path_along_worst_axis_1e-16_ohm_m2": 50.8}, "structure": {"cell": {"a": 4.447, "c": 9.764}, "sites": [["La", "2g", 0, 0.5, 0.2548], ["Pd", "1a", 0, 0, 0], ["Pd", "1b", 0.5, 0.5, 0], ["Pd", "2g", 0, 0.5, 0.6101], ["As", "1c", 0.5, 0.5, 0.5], ["As", "2g", 0, 0.5, 0.8663], ["P", "1d", 0, 0, 0.5]], "relaxed_in": "r²SCAN", "starting_structure": "a calculated one from the Alexandria database"}, "ground_state": {"method": "r²SCAN", "program": "dft", "energy_above_hull_meV_per_atom": 14, "magnetic_order": "none"}, "notes_on_the_results": {"notes": ["The plasma frequency is 4.27 eV in the ab plane and 2.55 along c, with a root mean square of 3.78. On their own k-mesh, these sums have 0.29 states per eV and atom at the Fermi level.", "The resistivity times λ is 16.5 × 10⁻¹⁶ Ω m² in the ab plane and 50.8 along c, with a harmonic mean of 21.3."]}, "run_times": {"this_property": ["r²SCAN single point with band energies (10 atoms, 256 k-points, bands at 50 k-points): 26 s on 4 vCPUs (AMD EPYC).", "r²SCAN single point with band energies, 6 runs (10 atoms, 256 k-points): from 14 s (bands at 126 k-points) to 36 s (bands at 320 k-points) on 16 vCPUs (AMD EPYC), summing to 2.9 min.", "BoltzTraP2, band interpolation and Boltzmann transport, 4 runs (10 atoms, 6 bands): from 4 s (50 irreducible k-points) to 8 s (660 irreducible k-points) on 4 vCPUs (AMD EPYC), summing to 22 s.", "Together these used 49 vCPU-minutes."]}}